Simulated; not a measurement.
{"formula": "BaAg5Se4", "space_group": "Immm", "property": "Bader charges", "method": {"name": "r²SCAN+rVV10, with Bader's analysis of the density", "program": "our DFT code", "known_error": "In our tests on over 100 crystals, our DFT code's and VASP's mean charges of an element differed by 0.01 e in the median, and by about 0.3 e at most, in perchlorates, where our DFT code's match a calculation with all the electrons."}, "notes": ["Sites are numbered by element in the order of the structure's list, and are given only where an element's atoms differ by 0.05 e or more.", "A Bader charge is not an oxidation state: in a salt it's usually smaller, and in an alloy it also counts how the atoms share the space.", "Our own script averages the atoms' charges, and gives any maximum of the density on a bond between two like atoms of a non-metal or metalloid to those atoms.", "Electrons between the atoms, as in an electride, count as an atom's unless the density has a maximum there."], "values": {"mean_charges_e": {"Ag": 0.3, "Ba": 1.36, "Se": -0.72}, "charges_of_unlike_sites_e": {"Ag1": 0.41, "Ag2": 0.28}, "mean_basin_volumes_Å3": {"Ag": 21.8, "Ba": 24.9, "Se": 27.1}}, "structure": {"cell": {"a": 4.242, "b": 8.012, "c": 14.261}, "sites": [["Ag", "2a", 0, 0, 0], ["Ag", "8l", 0, 0.2019, 0.32], ["Ba", "2d", 0.5, 0, 0.5], ["Se", "4h", 0, 0.2937, 0.5], ["Se", "4j", 0.5, 0, 0.2708]], "relaxed_in": "r²SCAN+rVV10", "starting_structure": "a calculated one from the Alexandria database"}, "ground_state": {"method": "r²SCAN+rVV10", "program": "our DFT code", "energy_above_hull_meV_per_atom": 97, "magnetic_order": "none"}, "run_times": {"this_property": ["Our DFT code, r²SCAN+rVV10 single point with Bader charges (10 atoms, 384 k-points): 21 s on 16 vCPUs (Intel Xeon)."]}}